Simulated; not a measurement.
{"formula": "ZrCo5Zn7", "space_group": "Imm2", "property": "electric field gradients and quadrupole couplings", "method": {"name": "r²SCAN", "program": "dft", "known_error": "In our tests on 74 crystals, none a known magnet or with a U, 83 quadrupole couplings lay typically 10% from the measured ones, but small ones can be far off, and in four salts with nearly degenerate d orbitals Fe's Mössbauer splittings were mostly 1.6 to 3 times too large."}, "notes": ["The gradients are for atoms at rest. Vzz is the tensor's principal value of largest size. A coupling is the size of eQVzz/h, for the isotope's tabulated quadrupole moment Q (Stone, IAEA, INDC(NDS)-0833, 2021). A site's number counts its element's sites in the structure's order.", "The gradients are those of the magnetic state, whose order, uneven filling of the orbitals or slight distortion can give a site a gradient or an asymmetry that the structure's symmetry forbids. Where it makes a site's atoms differ, the largest is given. An NQR line leaves out the hyperfine field of that order, which would split it.", "The remaining notes are on the crystal's structure and ground state.", "r²SCAN puts the magnetic metals Cr, Fe and Co too low in energy beside many of their compounds, so one that has been made can seem unstable, most of all where that element is among its competing phases.", "r²SCAN can give a metal moments that are too large, or that the real one lacks, and can choose the wrong order."], "caution": "Some of these results are doubtful; see the notes after them.", "values": {"sites": {"Zr": {"Vzz_1e21_V_per_m2": 4.35, "asymmetry": 0.3, "isotope": "91Zr", "quadrupole_coupling_size_MHz": 18.5, "highest_NQR_line_MHz": 5.46}, "Co1": {"Vzz_1e21_V_per_m2": -2.65, "asymmetry": 0.48, "Vzz_axis": "along b", "isotope": "59Co", "quadrupole_coupling_size_MHz": 26.9, "highest_NQR_line_MHz": 5.63}, "Co2": {"Vzz_1e21_V_per_m2": -1.2, "asymmetry": 0.56, "Vzz_axis": "at 52° to its shortest bond (to Co)", "isotope": "59Co", "quadrupole_coupling_size_MHz": 12.2, "highest_NQR_line_MHz": 2.53}, "Zn1": {"Vzz_1e21_V_per_m2": -5.54, "asymmetry": 0.75, "isotope": "67Zn", "quadrupole_coupling_size_MHz": 16.3, "highest_NQR_line_MHz": 4.51}, "Zn2": {"Vzz_1e21_V_per_m2": -4.67, "asymmetry": 0.77, "isotope": "67Zn", "quadrupole_coupling_size_MHz": 13.8, "highest_NQR_line_MHz": 3.79}, "Zn3": {"Vzz_1e21_V_per_m2": -5.95, "asymmetry": 1.0, "isotope": "67Zn", "quadrupole_coupling_size_MHz": 17.6, "highest_NQR_line_MHz": 4.65}, "Zn4": {"Vzz_1e21_V_per_m2": -7.43, "asymmetry": 0.51, "isotope": "67Zn", "quadrupole_coupling_size_MHz": 21.9, "highest_NQR_line_MHz": 6.29}, "Zn5": {"Vzz_1e21_V_per_m2": -6.74, "asymmetry": 0.17, "isotope": "67Zn", "quadrupole_coupling_size_MHz": 19.9, "highest_NQR_line_MHz": 5.93}}}, "structure": {"cell": {"a": 4.825, "b": 8.464, "c": 8.497}, "sites": [["Zr", "2a", 0, 0, 0], ["Co", "2b", 0, 0.5, 0.3001], ["Co", "8e", 0.2465, 0.2425, 0.7843], ["Zn", "2a", 0, 0, 0.3485], ["Zn", "2a", 0, 0, 0.6712], ["Zn", "2b", 0, 0.5, 0.7496], ["Zn", "4d", 0, 0.2912, 0.5312], ["Zn", "4d", 0, 0.3433, 0.0338]], "relaxed_in": "r²SCAN", "starting_structure": "a calculated one from the Alexandria database"}, "ground_state": {"method": "r²SCAN", "program": "dft", "energy_above_hull_meV_per_atom": 21, "magnetic_order": "ferromagnetic"}, "notes_on_the_results": {"notes": ["By Löwdin's projections, Co1's d orbitals hold 7.81 electrons, and dxy + dx²−y² − (dxz + dyz)/2 − dz² is +0.13, with z along the axis of Vzz; Co2's d orbitals hold 7.92 electrons, and dxy + dx²−y² − (dxz + dyz)/2 − dz² is −0.04, with z along the axis of Vzz. These counts move charge from anions to cations, so they compare only between sites with like neighbours, and to about 0.03 electron. A positive imbalance makes Vzz more positive, but uneven p orbitals, which aren't counted, often outweigh it.", "At Zr, Zn1, Zn2, Zn3, Zn4 and Zn5, a coarser mesh of k-points may change the gradient by up to a quarter, or by 0.04 × 10²¹ V/m² where it is small.", "Where the asymmetry is near 1, Vzz's sign and axis say little."]}, "run_times": {"this_property": ["r²SCAN single point with electric field gradients, 2 runs (13 atoms, spin-polarised): 88 s (500 k-points) and 3.3 min (1,215 k-points) on 16 vCPUs (AMD EPYC).", "r²SCAN single point (13 atoms, 640 k-points, spin-polarised): 2.1 min on 16 vCPUs (Intel Xeon).", "Together these used 1.8 vCPU-hours."]}}